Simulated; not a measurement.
{"formula": "Na2ZrGe2O7", "space_group": "P-1", "property": "lattice thermal conductivity", "of": {"temperature_K": 600}, "method": {"name": "the phonons' Boltzmann equation with three-phonon, four-phonon and isotope scattering, and wave-like tunnelling between branches, on forces from r²SCAN", "program": "The DFT code, phono3py 4.13 and FourPhonon 1.3, with our own scripts for the force constants", "known_error": "In our tests near 300 K, some in PBEsol, crystals that were too anharmonic for this method or had imaginary modes came out at 0.3 to 4 times the measured value."}, "notes": ["The crystal is taken as perfectly ordered, and any mixing of its elements on one kind of site, as in a solid solution, would usually lower the conductivity, and greatly if their masses differ widely.", "An element's sites are numbered in the order in which the structure lists them.", "Wavevectors q are in the reciprocal axes of the conventional cell.", "The remaining notes are on the crystal's structure and ground state.", "The gap in r²SCAN is typically 20 to 30% too narrow, by our tests."], "caution": "Some of these results are doubtful; see the notes after them.", "structure": {"cell": {"a": 5.641, "b": 6.65, "c": 9.157, "alpha": 70.23, "beta": 89.02, "gamma": 87.21}, "sites": [["Na", "2i", 0.2255, 0.4085, 0.1192], ["Na", "2i", 0.2699, 0.1571, 0.5055], ["Zr", "2i", 0.2678, 0.8014, 0.2771], ["Ge", "2i", 0.1977, 0.5529, 0.6644], ["Ge", "2i", 0.2755, 0.8536, 0.8561], ["O", "2i", 0.0471, 0.0202, 0.7532], ["O", "2i", 0.1021, 0.504, 0.3409], ["O", "2i", 0.2149, 0.5928, 0.8493], ["O", "2i", 0.2517, 0.7906, 0.5142], ["O", "2i", 0.2793, 0.7969, 0.0545], ["O", "2i", 0.4026, 0.3504, 0.6693], ["O", "2i", 0.4461, 0.0905, 0.2301]], "relaxed_in": "r²SCAN", "starting_structure": "a calculated one from the Materials Project"}, "values": {"conductivity_W_per_m_K": null}, "ground_state": {"method": "r²SCAN", "program": "dft", "energy_above_hull_meV_per_atom": 0, "magnetic_order": "none"}, "notes_on_the_results": {"notes": ["The conductivity isn't settled, since at 600 K the calculated widths of its phonons are on average 10.6% of their frequencies, and we trust this perturbation theory only up to 8%. Without four-phonon scattering, whose calculated rates are unsure once they are so high, the mean width would be 6.6%. The fitted force constants give no imaginary phonon.", "The solution itself came to 1.29 W/(m K), as a mean over directions. That and the figures below may be far off, and count as no values. In our tests, crystals that were too anharmonic mostly came out at 0.4 to 0.9 times their measured conductivities, but CuI at 4 times. The force constants were fitted to the forces in 142 randomly displaced supercells, with Born charges found by perturbation theory with r²SCAN.", "By direction, the solution came to 1.36 W/(m K) along a, 1.15 along b and 1.31 along c, and its principal values are 1.14, 1.30 and 1.43. The lowest lies 11° from b.", "The heat capacity is 2.83 MJ/(m³ K). In displacements as large as classical thermal motion's, the cubic forces are 22% of the harmonic ones. The strongest bonds set that figure, which says little of a loosely held atom. Over all the modes, most of which carry little heat, the phonons' widths are on average 10.6% of their frequencies, and would be 6.6% without four-phonon scattering. Four-phonon collisions make 32% of the scattering of those that carry the heat.", "Half of the heat is carried by phonons below 66 cm⁻¹, and nine tenths below 388, in a spectrum that reaches 954 and whose widest gap runs from 580 to 697. Half is carried by free paths of over 1.6 nm, in modes that hold 1.3% of the heat capacity. Half is carried by phonons that are faster than 2.4 km/s, and half by those that live longer than 0.69 ps. These medians follow whichever modes still carry the heat, so more scattering can raise them.", "By frequency, in steps of 100 cm⁻¹ from zero, the shares of the heat are 64, 14, 7, 6, 3, 0, 0 and 2%, with 4% above 800. By branch, counted from the lowest at each wavevector, the first 6 carry 21, 23, 13, 3, 2 and 2%, and the other 66 together 36%.", "These are the 8 modes with the largest shares of the heat on this mesh of 245 wavevectors, each with its number of equivalent wavevectors, its frequency, speed and lifetime, and their joint share: branch 2 at q = (0, 1/7, 0), ×2, 29 cm⁻¹, 3.8 km/s, 7.1 ps, 3.8%; branch 1 at q = (1/7, 0, 0), ×2, 24 cm⁻¹, 2.9 km/s, 7.5 ps, 2.9%; branch 3 at q = (0, 0, 1/5), ×2, 43 cm⁻¹, 4.7 km/s, 3.3 ps, 2.8%; branch 3 at q = (1/7, 0, 0), ×2, 51 cm⁻¹, 5.4 km/s, 1.5 ps, 1.9%; branch 3 at q = (0, 1/7, 0), ×2, 40 cm⁻¹, 5.2 km/s, 1.8 ps, 1.9%; branch 2 at q = (1/7, 0, −1/5), ×2, 41 cm⁻¹, 3.6 km/s, 3.8 ps, 1.8%; branch 2 at q = (0, 1/7, 1/5), ×2, 29 cm⁻¹, 3.3 km/s, 4.2 ps, 1.8%; branch 2 at q = (1/7, 0, 0), ×2, 31 cm⁻¹, 3.6 km/s, 2.8 ps, 1.6%. The modes nearest Γ also stand for the longer waves that the mesh misses, so their shares, and those of the lowest frequencies, depend on the mesh. The four-phonon rates are sampled at random, so the lifetime and share of a mode that is scattered mostly that way can be far off.", "It would be 23% higher without four-phonon scattering, the same with one isotope of each element, and the same by relaxation times, which treat every collision as resisting the flow. Tunnelling between modes gives 64% of it, or 0.82 W/(m K), which is left out of the shares of the heat above. Our own correction for the longest sound waves, which phono3py's mesh samples poorly, gives 5% of the conductivity. In grains of 100 nm, whose walls scatter every phonon, it is 1.27 W/(m K), or 98% as much. That includes 0.82 W/(m K) of tunnelling, which was calculated again with the walls' scattering added to the modes' widths. Of the heat in those grains, tunnelling aside, half is carried below 70 cm⁻¹ and nine tenths below 396, and the lowest three branches carry 54%. With tunnelling, the conductivity within such a grain is 1.33 W/(m K) along a, 1.13 along b and 1.29 along c. Tunnelling isn't calculated again for the mean values without four-phonon scattering and with one isotope of each element, but is held at 0.82 W/(m K).", "By the fitted force constants, the lowest optical mode at Γ is 57 cm⁻¹, with 54% of its kinetic energy on O (17% on O1 and 15% on O5), 18% on Na (15% on Na2), 15% on Ge and 13% on Zr; and the lowest mode of the waves that double the cell, at q = (1/2, 1/2, 0), is 41 cm⁻¹, with 44% of its kinetic energy on O (12% on O5), 21% on Ge (12% on Ge1), 21% on Na (15% on Na1) and 15% on Zr. A mode can be low because its atoms are heavy, so these shares needn't show which atom is held most loosely.", "At 600 K its phonons are strongly damped. Heat then also shifts their frequencies, which is left out, and can change the value by a third or more.", "A separate calculation of its harmonic spectrum, by frozen waves, found no imaginary mode at its own wavevectors."]}, "run_times": {"this_property": ["Drawing of randomly displaced supercells: 5 s on 4 vCPUs (AMD EPYC).", "r²SCAN single point, 144 runs: from 5 s (72 atoms, 4 k-points) to 44 s (120 atoms, 6 k-points) on 16 vCPUs, summing to 36 min.", "r²SCAN single point, 2 runs (72 atoms, 3 k-points): 15 to 19 s each on 4 vCPUs (AMD EPYC).", "r²SCAN DFPT permittivity and Born charges with their ground state (24 atoms, 36 k-points, further k-points of its own for the field's response): 32 s on 16 vCPUs (AMD EPYC).", "phono3py and FourPhonon, phonon Boltzmann transport with three-phonon scattering and randomly sampled four-phonon processes, after a fit of force constants to given forces (24 atoms, 245 three-phonon q-points): 19 min on 16 vCPUs (AMD EPYC).", "Together these used 15 vCPU-hours."]}}